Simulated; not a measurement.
{"formula": "LaAs", "space_group": "Fm-3m", "property": "surface energy and work function", "of": {"face": "(1 1 1)", "termination": "half a plane of La, with As at 1.78 Å beneath it as cut"}, "method": {"name": "r²SCAN+rVV10 on a slab", "program": "dft", "known_error": "In our r²SCAN tests, work functions were 0.2 eV too low on average and up to 0.7 (37 faces of 16 crystals), and five elements' mean surface energies within 21% of measurement; compounds' are untested."}, "notes": ["The surface stress is rough: in our test on one face of a metal, it went from 0.8 to 1.9 N/m with the mesh and the thickness.", "The cut leaves half of one plane on each side, and a face that ends in a whole plane can have very different values.", "The cut breaks 18.2 La–As (3.09 Å) bonds per nm², for the two new faces together.", "The slab is bare and stoichiometric. A learned potential (PET-OMat) chose its cut and starting positions, from which r²SCAN+rVV10 relaxed it. A reconstruction may have been missed, and no other thickness was tried."], "caution": "Some of these results are doubtful; see the notes after them.", "values": {"surface_energy_J_per_m2": 1.64, "work_function_eV": null, "tensile_surface_stress_averaged_over_directions_N_per_m": -0.5, "outer_atoms_move_out_from_slab_middle_A": {"La": -0.36}}, "structure": {"cell": {"a": 6.176}, "sites": [["La", "4a", 0, 0, 0], ["As", "4b", 0.5, 0.5, 0.5]], "relaxed_in": "r²SCAN+rVV10", "starting_structure": "a measured one from the Crystallography Open Database", "slab": {"atoms": 16, "thickness_A": 14.3, "surface_cell": {"a": 4.37, "b": 7.56, "gamma": 90.0}}}, "ground_state": {"method": "r²SCAN+rVV10", "program": "dft", "energy_above_hull_meV_per_atom": 0, "magnetic_order": "none"}, "notes_on_the_results": {"notes": ["The crystal has next to no gap, but the slab has one of 0.42 eV, and its Fermi level is taken at the middle of that. So its levels are unreliable, and aren't given as values.", "Another cut of this face gives 1.67 J/m².", "The remaining notes are on the crystal's structure and ground state.", "The ground state's bands, in r²SCAN+rVV10, touch or overlap only slightly, and that functional can close a real gap."]}, "run_times": {"this_property": ["The learned potential PET-OMat, first guess at the structure, which DFT may not use (2 atoms): 7 s on 4 vCPUs (Intel Xeon).", "The learned potential PET-OMat, screening and relaxations of candidate slabs, 3 runs (at most 112 atoms): from 18 s (1 face) to 24 s (8 faces) on 16 vCPUs, summing to 63 s.", "r²SCAN+rVV10 relaxation in a fixed cell (10 atoms, 81 k-points, cell with vacuum, 4 steps): 24 s on 4 vCPUs (Intel Xeon 6975P-C).", "r²SCAN+rVV10 single point, 2 runs: 15 s (10 atoms, 169 k-points, cell with vacuum) and 24 s (2 atoms, 3,549 k-points) on 4 vCPUs.", "r²SCAN+rVV10 relaxation in a fixed cell, 4 runs (cell with vacuum): from 17 s (14 atoms, 54 k-points, 4 steps) to 39 s (28 atoms, 30 k-points, 4 steps) on 16 vCPUs (AMD EPYC), summing to 1.8 min.", "r²SCAN+rVV10 single point, 4 runs (cell with vacuum): from 16 s (14 atoms, 117 k-points) to 48 s (28 atoms, 63 k-points) on 16 vCPUs (AMD EPYC), summing to 1.9 min.", "r²SCAN+rVV10 single point, 3 runs: from 49 s (2 atoms, 3,510 k-points) to 76 s (4 atoms, 1,976 k-points) on 4 vCPUs (AMD EPYC), summing to 3.2 min.", "r²SCAN+rVV10 single point with band energies, 3 runs (cell with vacuum): from 36 s (16 atoms, 104 k-points, bands at 26 k-points) to 69 s (28 atoms, 63 k-points, bands at 16 k-points) on 16 vCPUs (AMD EPYC), summing to 2.4 min.", "Together these used 2.2 vCPU-hours.", "These runs were for 5 cuts of its faces together."]}}